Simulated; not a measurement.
{"formula": "CuSn(SO4)2", "space_group": "P-1", "property": "Bader charges", "method": {"name": "r²SCAN+U (U = 3 eV on Cu), with Bader's analysis of the density", "program": "our DFT code", "known_error": "In our tests on over 100 crystals, our DFT code's and VASP's mean charges of an element differed by 0.01 e in the median, and by about 0.3 e at most, in perchlorates, where our DFT code's match a calculation with all the electrons."}, "notes": ["A Bader charge is not an oxidation state: in a salt it's usually smaller, and in an alloy it also counts how the atoms share the space.", "Our own script averages the atoms' charges, and gives any maximum of the density on a bond between two like atoms of a non-metal or metalloid to those atoms.", "The values leave out spin–orbit coupling.", "The remaining notes are on the crystal's structure and ground state.", "In our tests on ten oxides and oxychlorides of divalent Cu, the gap in r²SCAN with a U missed measured ones by 0.4 eV on average, and was from 1.0 too narrow to 0.4 too wide.", "r²SCAN+U can choose the wrong magnetic order, or give one to a crystal that really has none.", "With a U, an order of the d orbitals can distort a crystal far more than it really does."], "structure": {"cell": {"a": 4.696, "b": 4.789, "c": 7.601, "alpha": 75.73, "beta": 72.37, "gamma": 61.59}, "sites": [["Cu", "1a", 0, 0, 0], ["Sn", "1h", 0.5, 0.5, 0.5], ["S", "2i", 0.2736, 0.2411, 0.2388], ["O", "2i", 0.0019, 0.2545, 0.1705], ["O", "2i", 0.1933, 0.1714, 0.4456], ["O", "2i", 0.291, 0.5495, 0.1916], ["O", "2i", 0.4044, 0.0243, 0.8317]], "relaxed_in": "r²SCAN+U (U = 3 eV on Cu)", "starting_structure": "a calculated one from the Alexandria database"}, "values": {"mean_charges_e": {"Cu": 1.4, "Sn": 1.6, "S": 4.06, "O": -1.39}, "mean_basin_volumes_Å3": {"Cu": 9.1, "Sn": 19.4, "S": 3.4, "O": 13.4}}, "ground_state": {"method": "r²SCAN+U", "program": "our DFT code", "energy_above_hull_meV_per_atom": 81, "magnetic_order": "antiferromagnetic"}, "notes_on_the_results": {"notes": ["The remaining notes are on the crystal's structure and ground state.", "The crystal's relaxation began in space group R-3 with 12 atoms in the primitive cell, and didn't keep that symmetry."]}, "run_times": {"this_property": ["Our DFT code, r²SCAN+U single point with Bader charges (24 atoms, 144 k-points, spin-polarised): 85 s on 16 vCPUs (AMD EPYC)."]}}